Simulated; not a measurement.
{"formula": "VCo7", "space_group": "P-6m2", "property": "electric field gradients and quadrupole couplings", "method": {"name": "r²SCAN", "program": "dft", "known_error": "In our tests on 74 crystals, none a known magnet or with a U, 83 quadrupole couplings lay typically 10% from the measured ones, but small ones can be far off, and in four salts with nearly degenerate d orbitals Fe's Mössbauer splittings were mostly 1.6 to 3 times too large."}, "notes": ["The gradients are for atoms at rest. Vzz is the tensor's principal value of largest size. A coupling is the size of eQVzz/h, for the isotope's tabulated quadrupole moment Q (Stone, IAEA, INDC(NDS)-0833, 2021). A site's number counts its element's sites in the structure's order.", "The gradients are those of the magnetic state, whose order, uneven filling of the orbitals or slight distortion can give a site a gradient or an asymmetry that the structure's symmetry forbids. Where it makes a site's atoms differ, the largest is given. An NQR line leaves out the hyperfine field of that order, which would split it.", "The remaining notes are on the crystal's structure and ground state.", "r²SCAN puts the magnetic metals Cr, Fe and Co too low in energy beside many of their compounds, so one that has been made can seem unstable, most of all where that element is among its competing phases.", "r²SCAN can give a metal moments that are too large, or that the real one lacks, and can choose the wrong order."], "caution": "Some of these results are doubtful; see the notes after them.", "values": {"sites": {"V": {"Vzz_1e21_V_per_m2": -1.1, "asymmetry": 0.0, "Vzz_axis": "along c", "isotope": "51V", "quadrupole_coupling_size_MHz": 1.38, "highest_NQR_line_MHz": 0.295}, "Co1": {"Vzz_1e21_V_per_m2": -0.1, "asymmetry": 0.0, "isotope": "59Co", "quadrupole_coupling_size_MHz": 1.0, "highest_NQR_line_MHz": 0.214}, "Co2": {"Vzz_1e21_V_per_m2": 1.1, "asymmetry": 0.51, "isotope": "59Co", "quadrupole_coupling_size_MHz": 11.2, "highest_NQR_line_MHz": 2.33}, "Co3": {"Vzz_1e21_V_per_m2": 0.54, "asymmetry": 0.52, "isotope": "59Co", "quadrupole_coupling_size_MHz": 5.46, "highest_NQR_line_MHz": 1.14}}}, "structure": {"cell": {"a": 4.993, "c": 4.021}, "sites": [["V", "1a", 0, 0, 0], ["Co", "1d", "1/3", "2/3", 0.5], ["Co", "3j", 0.4995, 0.5005, 0], ["Co", "3k", 0.8299, 0.1701, 0.5]], "relaxed_in": "r²SCAN", "starting_structure": "a calculated one from the Alexandria database"}, "ground_state": {"method": "r²SCAN", "program": "dft", "energy_above_hull_meV_per_atom": 66, "magnetic_order": "ferrimagnetic"}, "notes_on_the_results": {"notes": ["By Löwdin's projections, V's d orbitals hold 3.94 electrons, and dxy + dx²−y² − (dxz + dyz)/2 − dz² is −0.01, with z along the axis of Vzz. These counts move charge from anions to cations, so they compare only between sites with like neighbours, and to about 0.03 electron. A positive imbalance makes Vzz more positive, but uneven p orbitals, which aren't counted, often outweigh it.", "At Co1, Co2 and Co3, a coarser mesh of k-points may change the gradient by up to a quarter, or by 0.04 × 10²¹ V/m² where it is small."]}, "run_times": {"this_property": ["r²SCAN single point with electric field gradients, 2 runs (8 atoms, spin-polarised): 69 s (2,704 k-points) and 2.0 min (5,780 k-points) on 16 vCPUs (AMD EPYC).", "r²SCAN single point (8 atoms, 1,200 k-points, spin-polarised): 2.1 min on 4 vCPUs (AMD EPYC).", "Together these used 59 vCPU-minutes."]}}